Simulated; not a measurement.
{"material": "amorphous Si₅₇H₄₃ at 1.706 g/cm³", "family": "covalent amorphous films", "design": {"base": "Si", "second": "H", "second_percent": 43, "third": null, "third_percent": 0, "fourth": null, "fourth_percent": 0, "packing": 82}, "nominal_atomic_percent": {"H": 43.0, "Si": 57.0}, "method": "One cell of this glass, which learned potentials quenched from the melt and DFT then relaxed. One cell's values scatter about the glass's. Springs hindered gas molecules from forming while it was hot, and where there is Si they also hinder any O from bonding to C or H. The density is an input. So fast a quench leaves far more dangling bonds than a real film has, and the composition may really crystallise or unmix. VASP then calculated the cells in r²SCAN+rVV10 at one k-point, without spin. A learned potential proposes how the ions follow a strain or a field, and directions in which it slides are pinned. That can leave one cell's modulus a fifth too high. The moduli are Voigt's averages, an upper bound. Neighbours are counted within 0.4 Å of the sum of their covalent radii but not across four-membered rings, and their means are over the atoms other than hydrogen. The mean bond length averages each kind of bond's median, and leaves out bonds to hydrogen. The formation energy is from the elements' crystals and molecules, with no correction. The electrons' responses are plain r²SCAN's. The spectrum is of independent electrons on a finer mesh, with the empty bands raised by HSE06's shift. The index is at 633 nm, from ε∞ in a finite field, with that spectrum's dispersion.", "check_against_measurements": {"summary": "Against measurements on deposited films, at their measured densities, this method's mean error, and its root-mean-square error in a change, were: Young's modulus 15% high and 31% (9 cases, and 4 with no value); index 31% high and 76% (10 cases, and 7 with no value); dielectric constant κ 4% low and 23% (13 cases, and 1 with no value). Over amorphous materials of all sorts, they were 1% high and 2% for 50 bond lengths, and 1% high and 13% for 53 coordination numbers. The index did no better than predicting no change. No formation energy or thermal conductivity was compared.", "properties": {"Young's modulus": {"bar": "missed, with an error in a change of 31%, against a bar of 22% and 143% for predicting no change", "least_change_taken_as_resolved": "37%"}, "dielectric constant κ": {"bar": "missed, with an error in a change of 23%, against a bar of 15% and 40% for predicting no change", "least_change_taken_as_resolved": "27%"}, "mean bond length": {"bar": "missed, with an error in a change of 2.7% among films, against a bar of 2% and 22% for predicting no change", "least_change_taken_as_resolved": "4%"}, "mean coordination number": {"bar": "missed, with an error in a change of 13% (15% among films), against a bar of 10% and 69% for predicting no change", "least_change_taken_as_resolved": "17%"}}, "failed": {"refractive index": "an error in a change of 76%, against a bar of 3.5% and 18% for predicting no change"}}, "atoms_in_the_cell": {"H": 62, "Si": 82}, "density_g_per_cm3": 1.706, "youngs_modulus_gpa": 41.961, "mean_coordination": 3.988, "mean_bond_length_angstrom": 2.354, "formation_energy_ev_per_atom": 0.163, "pressure_gpa": -0.127, "bulk_modulus_gpa": 29.388, "shear_modulus_gpa": 16.624, "hse06_gap_between_levels_at_gamma_ev": 0.42, "failures": ["It gave no response to a field. Its gap in r²SCAN is under 0.25 eV, which is too narrow for a finite field."], "structure_from_the_learned_potential": {"cubic_cell_side_angstrom": 13.205, "positions_angstrom": {"H": [[8.774, 2.505, 4.701], [11.571, 9.628, 2.7], [7.532, 0.626, 4.171], [6.089, 10.802, 11.444], [5.847, 5.216, 7.565], [7.991, 4.296, 13.067], [8.858, 6.2, 12.188], [1.537, 0.415, 13.165], [7.214, 0.006, 0.365], [6.998, 11.151, 9.036], [8.17, 1.28, 7.293], [5.69, 0.899, 11.913], [11.334, 5.825, 6.848], [9.085, 11.3, 8.439], [9.644, 4.743, 7.759], [7.476, 3.625, 6.86], [6.977, 6.942, 11.024], [7.543, 2.489, 1.328], [2.699, 11.406, 9.432], [3.591, 12.722, 11.225], [4.313, 1.496, 0.877], [9.618, 4.527, 5.678], [10.076, 1.366, 10.469], [4.196, 10.117, 12.856], [7.783, 5.965, 6.414], [3.867, 5.205, 12.747], [4.175, 9.6, 8.351], [1.266, 12.094, 11.233], [7.189, 8.927, 6.869], [4.442, 0.615, 7.525], [1.996, 8.979, 7.701], [5.085, 8.404, 11.414], [4.5, 0.001, 2.757], [1.827, 12.033, 2.426], [5.846, 4.406, 9.834], [4.824, 11.79, 8.412], [1.773, 8.392, 5.55], [0.002, 11.1, 9.316], [7.042, 0.379, 10.006], [9.649, 6.127, 9.656], [3.999, 7.798, 0.224], [5.676, 3.703, 12.36], [8.966, 12.704, 12.15], [5.44, 2.719, 8.185], [3.337, 6.914, 8.557], [1.573, 9.849, 10.494], [4.001, 6.387, 1.734], [3.889, 4.279, 7.244], [5.455, 7.296, 6.787], [3.424, 11.273, 4.614], [6.4, 8.424, 9.254], [5.988, 1.584, 3.853], [5.831, 5.345, 0.878], [7.738, 2.106, 11.522], [3.22, 2.239, 11.668], [11.172, 0.425, 12.431], [1.504, 10.525, 0.043], [6.697, 12.986, 7.486], [8.933, 7.302, 7.719], [0.803, 2.376, 12.018], [9.825, 7.703, 6.107], [3.878, 12.221, 0.679]], "Si": [[11.302, 8.266, 11.802], [3.726, 5.875, 4.674], [3.073, 2.895, 10.331], [11.693, 1.027, 0.487], [10.48, 3.547, 8.017], [10.716, 3.099, 1.018], [12.304, 5.705, 2.803], [0.291, 7.804, 12.507], [10.95, 0.372, 5.673], [11.335, 3.61, 3.283], [0.895, 8.955, 4.486], [9.272, 11.351, 11.609], [10.344, 8.05, 4.759], [9.377, 7.489, 9.117], [10.633, 0.636, 9.293], [1.671, 2.848, 1.885], [12.497, 2.952, 6.98], [11.621, 4.351, 12.332], [12.709, 6.336, 6.58], [1.964, 4.941, 10.809], [11.466, 8.501, 9.463], [0.771, 12.631, 3.306], [2.393, 12.509, 10.373], [1.113, 5.128, 1.74], [10.631, 6.741, 1.532], [4.908, 4.395, 0.218], [0.61, 11.194, 5.174], [3.966, 8.763, 12.31], [1.996, 8.57, 11.11], [3.951, 10.321, 3.229], [7.429, 8.159, 10.296], [2.229, 8.848, 2.604], [3.067, 2.101, 5.229], [7.337, 10.033, 11.72], [6.585, 10.114, 6.199], [4.921, 2.607, 3.811], [12.494, 7.285, 4.513], [11.945, 10.386, 1.472], [8.943, 7.171, 3.069], [2.199, 6.928, 9.531], [10.314, 6.273, 12.49], [0.802, 9.485, 0.854], [5.323, 3.032, 9.629], [5.793, 4.727, 4.349], [10.239, 9.918, 13.172], [2.883, 4.24, 6.149], [11.854, 11.456, 6.429], [0.579, 5.446, 12.688], [2.806, 6.537, 2.603], [9.318, 3.861, 4.39], [0.178, 4.957, 9.372], [8.019, 12.663, 3.4], [6.782, 4.876, 6.477], [8.133, 10.7, 4.623], [7.921, 9.988, 0.802], [7.834, 5.064, 3.084], [4.745, 12.04, 1.869], [10.393, 10.392, 4.957], [2.721, 11.527, 6.125], [10.105, 11.641, 9.477], [11.959, 12.606, 2.129], [13.192, 7.165, 8.678], [3.298, 9.447, 7.158], [1.895, 1.186, 9.08], [10.292, 12.423, 3.717], [6.56, 1.484, 10.871], [3.048, 0.558, 7.018], [7.545, 9.033, 2.951], [7.06, 12.124, 1.369], [11.731, 3.493, 10.046], [11.963, 10.624, 8.652], [8.388, 3.712, 1.164], [1.239, 1.637, 3.867], [12.762, 1.627, 8.952], [4.413, 7.77, 5.84], [0.852, 4.58, 7.169], [6.198, 11.661, 7.905], [12.357, 2.096, 4.826], [0.714, 1.648, 0.109], [5.56, 9.106, 4.306], [9.648, 1.453, 7.367], [4.012, 2.743, 1.631]]}}, "structure_relaxed_by_dft": {"cubic_cell_side_angstrom": 13.205, "positions_angstrom": {"H": [[8.809, 2.516, 4.726], [11.691, 9.763, 2.836], [7.635, 0.721, 4.093], [6.108, 10.896, 11.54], [5.854, 5.225, 7.604], [7.881, 4.095, 13.095], [8.833, 6.1, 12.155], [1.569, 0.449, 13.178], [7.214, 13.183, 0.355], [7.058, 11.16, 9.105], [8.15, 1.262, 7.177], [5.667, 1.025, 12.095], [11.301, 5.755, 6.703], [9.097, 11.134, 8.496], [9.643, 4.739, 7.733], [7.531, 3.668, 6.877], [7.014, 7.019, 11.012], [7.62, 2.376, 1.54], [2.654, 11.322, 9.394], [3.791, 12.726, 10.981], [4.329, 1.473, 0.952], [9.642, 4.57, 5.675], [9.967, 1.34, 10.449], [4.127, 9.806, 13.121], [7.785, 6.042, 6.436], [3.753, 5.119, 12.785], [4.158, 9.625, 8.351], [1.48, 12.102, 11.362], [7.171, 8.98, 6.907], [4.416, 0.55, 7.576], [1.947, 8.989, 7.687], [4.963, 8.781, 11.099], [4.5, 13.192, 2.8], [1.892, 11.999, 2.458], [5.788, 4.341, 9.828], [4.832, 11.76, 8.534], [1.802, 8.381, 5.526], [0.021, 11.252, 9.362], [6.884, 0.241, 10.171], [9.557, 6.248, 9.315], [4.214, 7.407, 12.914], [5.584, 3.649, 12.329], [9.042, 12.729, 12.195], [5.446, 2.622, 8.174], [3.304, 6.968, 8.541], [1.483, 9.832, 10.511], [4.042, 6.416, 1.722], [3.901, 4.295, 7.266], [5.432, 7.285, 6.85], [3.431, 11.293, 4.619], [6.423, 8.535, 9.263], [5.998, 1.548, 3.879], [5.814, 5.352, 0.81], [7.745, 2.088, 11.455], [3.152, 2.197, 11.634], [11.24, 0.458, 12.382], [1.516, 10.497, 0.009], [6.669, 13.046, 7.62], [8.881, 7.833, 7.642], [0.83, 2.446, 12.05], [9.891, 7.645, 6.104], [3.878, 12.179, 0.696]], "Si": [[11.255, 8.253, 11.788], [3.724, 5.854, 4.685], [3.014, 2.848, 10.29], [11.719, 1.049, 0.463], [10.464, 3.531, 7.984], [10.719, 3.101, 1.016], [12.255, 5.74, 2.726], [0.231, 7.768, 12.528], [10.955, 0.349, 5.644], [11.352, 3.638, 3.279], [0.905, 8.944, 4.473], [9.322, 11.356, 11.687], [10.347, 8.041, 4.742], [9.373, 7.703, 9.035], [10.534, 0.598, 9.28], [1.683, 2.876, 1.913], [12.481, 2.925, 6.96], [11.599, 4.357, 12.328], [12.676, 6.307, 6.516], [1.959, 4.93, 10.776], [11.522, 8.554, 9.464], [0.804, 12.633, 3.282], [2.477, 12.469, 10.325], [1.109, 5.156, 1.731], [10.738, 7.084, 1.47], [4.872, 4.372, 0.211], [0.577, 11.177, 5.136], [3.951, 8.668, 12.176], [1.905, 8.531, 11.083], [3.968, 10.302, 3.23], [7.454, 8.258, 10.31], [2.238, 8.843, 2.584], [3.078, 2.094, 5.253], [7.343, 10.094, 11.779], [6.594, 10.195, 6.257], [4.946, 2.593, 3.864], [12.504, 7.278, 4.458], [11.98, 10.373, 1.503], [8.968, 7.163, 3.03], [2.134, 6.912, 9.472], [10.271, 6.263, 12.514], [0.809, 9.464, 0.831], [5.275, 2.961, 9.613], [5.823, 4.721, 4.388], [10.244, 9.853, 0.056], [2.874, 4.229, 6.184], [11.848, 11.449, 6.445], [0.58, 5.417, 12.664], [2.839, 6.536, 2.594], [9.332, 3.878, 4.398], [0.132, 4.935, 9.378], [8.082, 12.698, 3.393], [6.811, 4.917, 6.519], [8.138, 10.753, 4.665], [7.924, 9.958, 0.857], [7.834, 5.067, 3.081], [4.766, 12.045, 1.884], [10.393, 10.384, 4.949], [2.681, 11.485, 6.113], [10.091, 11.59, 9.515], [12.011, 12.617, 2.082], [13.127, 7.114, 8.627], [3.281, 9.419, 7.165], [1.823, 1.125, 9.06], [10.353, 12.393, 3.684], [6.498, 1.456, 10.942], [3.04, 0.535, 7.014], [7.534, 9.036, 3.026], [7.091, 12.115, 1.386], [11.703, 3.466, 10.038], [12.019, 10.686, 8.692], [8.375, 3.632, 1.212], [1.255, 1.638, 3.88], [12.689, 1.577, 8.927], [4.405, 7.74, 5.872], [0.828, 4.566, 7.178], [6.21, 11.692, 8.012], [12.351, 2.086, 4.803], [0.74, 1.682, 0.124], [5.549, 9.141, 4.425], [9.621, 1.43, 7.325], [4.03, 2.741, 1.68]]}}, "run_times": ["melt and quenches on learned NEPs in LAMMPS, and an anneal on PET-MAD-S 1.6, 6 runs (144 to 145 atoms): 8,584 to 8,764 s each on 4 vCPUs (AMD EPYC).", "r²SCAN+rVV10 relaxation in VASP, 6 runs (144 to 145 atoms): 490 to 1,137 s each on 16 vCPUs (AMD EPYC, Intel Xeon).", "r²SCAN response to a field in VASP, 3 runs (144 atoms): 1,142 to 1,513 s each on 16 vCPUs (AMD EPYC, Intel Xeon).", "r²SCAN+rVV10 force constants in VASP, 3 runs (144 atoms): 634 to 796 s each on 16 vCPUs (AMD EPYC, Intel Xeon).", "r²SCAN+rVV10 elastic constants in VASP, 6 runs (144 to 145 atoms): 654 to 1,147 s each on 16 vCPUs (AMD EPYC, Intel Xeon).", "HSE06 levels in VASP, 4 runs (144 atoms): 74 to 384 s each on 16 vCPUs (AMD EPYC).", "r²SCAN optical spectrum in VASP, 4 runs (144 atoms): 273 to 759 s each on 16 vCPUs (AMD EPYC, Intel Xeon).", "r²SCAN response to a field in VASP, with no result: 70 s on 16 vCPUs (AMD EPYC).", "r²SCAN response to a field in VASP (again, by damped steps, as the Born charges had missed their sum rule) (144 atoms): 2,823 s on 16 vCPUs (Intel Xeon)."]}